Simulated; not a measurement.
{"formula": "SrCa2LaSe4", "space_group": "P2/m", "property": "relaxed structure and formation energy", "method": {"name": "r²SCAN+rVV10", "program": "dft"}, "notes": ["A learned potential took the relaxation's first steps, and DFT finished it. No distortion of lower symmetry was looked for, except any that an order of spins or orbitals brings, so the crystal may be unstable against one.", "The hull is built from a list of measured and predicted phases of these elements, in the same method. Most of those were relaxed by a learned potential and then loosely by DFT, which in a few left the potential's cell as it was.", "The states at the Fermi level are averaged over about 0.1 eV.", "A label such as Ca1 counts that element's sites, in the structure's order.", "Our list of phases has no other structure of this formula, so none was compared."], "values": {"formation_energy_eV_per_atom": -2.288, "energy_above_hull_meV_per_atom": 46, "cohesive_energy_eV_per_atom": 4.96, "band_gap_eV": 0.0, "states_at_fermi_level_per_eV_per_atom": 0.27, "unenhanced_sommerfeld_coefficient_mJ_per_K2_per_mol_of_atoms": 0.64, "density_g_per_cm3": 4.73, "volume_Å3_per_atom": 27.34, "magnetic_order": "none", "dimensions_of_bonding": 3, "is_polar": false, "nearest_neighbours_Å": {"Ca–Se": 2.96, "La–Se": 3.04, "Sr–Se": 3.07}, "neighbours": {"Sr": "6 Se at 3.07 Å [SrSe₆ octahedron]", "Ca1": "6 Se (4 at 2.97 and 2 at 2.99 Å) [CaSe₆ octahedron]", "Ca2": "6 Se at 2.96 Å [CaSe₆ octahedron]", "La": "6 Se (2 at 3.04 and 4 at 3.05 Å) [LaSe₆ octahedron]", "Se1": "3 Ca (1 at 2.96 and 2 at 2.97 Å), 2 La at 3.05 Å and 1 Sr at 3.07 Å", "Se2": "3 Ca (2 at 2.96 and 1 at 2.99 Å), 1 La at 3.04 Å and 2 Sr at 3.07 Å"}, "lowest_mixture_of_other_formulas": [{"formula": "CaSe", "space_group": "Fm-3m", "share_of_atoms": 0.5, "formation_energy_eV_per_atom": -2.337, "structure_is_from": "the Materials Project"}, {"formula": "LaSe", "space_group": "Fm-3m", "share_of_atoms": 0.25, "formation_energy_eV_per_atom": -2.274, "structure_is_from": "the Materials Project"}, {"formula": "SrSe", "space_group": "Fm-3m", "share_of_atoms": 0.25, "formation_energy_eV_per_atom": -2.388, "structure_is_from": "the Materials Project"}], "energy_above_that_mixture_meV_per_atom": 46}, "structure": {"cell": {"a": 7.382, "b": 4.245, "c": 7.399, "beta": 109.37}, "sites": [["Sr", "1a", 0, 0, 0], ["Ca", "1e", 0.5, 0.5, 0], ["Ca", "1g", 0.5, 0, 0.5], ["La", "1f", 0, 0.5, 0.5], ["Se", "2m", 0.2612, 0, 0.7523], ["Se", "2n", 0.2616, 0.5, 0.257]], "relaxed_in": "r²SCAN+rVV10", "before_relaxation": {"source": "a calculated one from the Alexandria database", "space_group": "P2/m", "cell": {"a": 7.432, "b": 4.284, "c": 7.455, "beta": 109.39}, "sites": [["Sr", "1a", 0, 0, 0], ["Ca", "1e", 0.5, 0.5, 0], ["Ca", "1g", 0.5, 0, 0.5], ["La", "1f", 0, 0.5, 0.5], ["Se", "2m", 0.2597, 0, 0.7507], ["Se", "2n", 0.2608, 0.5, 0.2575]]}}, "notes_on_the_results": {"notes": ["Through its 6 Se, Sr shares edges with 2 Sr, 6 Ca and 4 La, and corners with 6 Ca. Through its 6 Se, Ca1 shares edges with 4 Sr, 6 Ca and 2 La, and corners with 6 La. Through its 6 Se, Ca2 shares edges with 2 Sr, 6 Ca and 4 La, and corners with 6 Sr. Through its 6 Se, La shares edges with 4 Sr, 6 Ca and 2 La, and corners with 6 Ca.", "The formation energy is relative to fcc Sr (ferromagnetic in r²SCAN+rVV10, unlike the real metal; the moments lower that metal by about 8 meV per Sr atom), fcc Ca, double hcp La and trigonal Se.", "No lower state came from starting with parallel or opposed spins."], "on_the_method": {"known_error": "On compounds with a large volume per atom in our tests, it missed measured formation enthalpies by 0.06 eV per atom and volumes by 1.7% on average. Its competing phases and elements may have used any of our builds. Put on one zero, their energies agreed within 0.13 meV per atom in nine of ten, but about one magnetic run in fifty ended in another state."}}, "run_times": {"relaxation_and_ground_state": ["The learned potential PET-MAD, first guess at the structure, which DFT may not use (8 atoms): 13 s on 4 vCPUs (AMD EPYC).", "r²SCAN+rVV10 single point, 3 runs (8 atoms): from 12 s (48 k-points, spin-polarised) to 13 s (160 k-points, light settings) on 4 vCPUs (AMD EPYC), summing to 37 s.", "r²SCAN+rVV10 single point, 8 runs: from 8 s (8 atoms, 144 k-points, spin-polarised, light settings) to 14 s (16 atoms, 80 k-points, spin-polarised, light settings) on 16 vCPUs (AMD EPYC), summing to 89 s.", "r²SCAN+rVV10 relaxation (8 atoms, 168 k-points, 4 steps): 12 s on 16 vCPUs (AMD EPYC).", "r²SCAN+rVV10 single point with band energies (8 atoms, 224 k-points, bands at 299 k-points): 13 s on 16 vCPUs (AMD EPYC).", "Together these used 34 vCPU-minutes."]}}